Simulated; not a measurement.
{"material": "Nb(110) on K-ended KMgF₃(001) (cubic perovskite structure)", "family": "metal films on oxides and halides", "design": {"metal": "Nb(110)", "substrate": "KMgF3(001):K"}, "interface": "Nb(110) on K-ended KMgF₃(001) (cubic perovskite structure)", "metal_structure": "bcc", "model": "A clean film on a clean face, at 0 K. It is strained to a common cell with at least six of its atoms to a layer, and never to a smaller one or a multiple of that, even where the two lattices match, so it usually meets the face at many different sites. The work of adhesion is the work to part them, or twice the metal's surface energy if that is less. The contact angle follows from it by the Young–Dupré equation.", "method": "r²SCAN+rVV10 with PAW at 450 eV, in the DFT code. The learned potential PET-MAD searched for the face's reconstruction and the film's placing, and DFT relaxed the lowest that it found, with the ceramic's lower half held and the film's outer layers rigid. There is no dipole correction. Each material's crystal and surface energy, and an insulator's band edges, were calculated once beforehand, and aren't among this design's timed runs.", "check_against_measurements": {"summary": "The work of adhesion was compared with published wetting, mostly read at second hand (Harding 1970, Ogino 1973, Li 1992, Gladkikh 2015, and others). Nearly all is of liquid drops, whose works were divided by 0.78, the median ratio of the liquids' measured tensions to the calculated surface energies. On 46 pairs, changes were 0.73 J/m² off, against 0.84 for predicting none, but changes of substrate alone were no better than predicting none, and Fe, Co and Ni on silica came out about 1 J/m² too low. So the least change is supported only for a change of metal. A single contact angle, fitted to all pairs, does better, at 0.60. Pairs that reacted in the laboratory were left out, though some are allowed here, such as Ti on MgO. The angle was not scored, and the height and the barrier are unchecked. Three pairs that were found later, on Y₂O₃ and BaTiO₃, were missed by 0.4 to 0.6 J/m², and leave those figures nearly as they are. Only 16 of the listed crystals were compared, so the rest are unchecked, as are films of Sb, Bi and compounds.", "properties": {"work of adhesion": {"bar": "missed, with an error in a change of 0.73 J/m² where at most 0.45 was allowed, and 73% of signs right where 80% were needed", "least_change_taken_as_resolved": "0.8 J/m²"}}, "failed": {"a work of adhesion's change between two substrates": "an error in a change of 0.68 J/m², against a bar of 0.45 and 0.60 for predicting no change"}}, "warnings": ["This face's ending names its highest atoms, or an ionic crystal's highest cation, which needn't make up its whole outer plane."], "caution": "Some of these results are doubtful; see the notes after them.", "work_of_adhesion_J_per_m2": 0.28, "work_to_part_J_per_m2": 0.28, "work_to_part_before_sides_relax_J_per_m2": 0.95, "work_to_part_by_PET_MAD_J_per_m2": 0.1, "given_back_as_sides_relax_J_per_m2": {"film": 0.19, "ceramic": 0.48}, "contact_angle_degrees": 152, "metal_surface_energy_J_per_m2": 2.48, "ceramic_surface_energy_mean_of_both_faces_J_per_m2": 0.71, "first_layer_above_highest_ceramic_atom_angstrom": 2.47, "first_layer_to_nearest_ceramic_atom": {"Nb–K": {"least_angstrom": 3.48, "mean_angstrom": 3.77, "film_atoms": 10, "film_atoms_near_the_least": 6, "near_means_within_angstrom": 0.35}, "Nb–F": {"least_angstrom": 2.12, "mean_angstrom": 3.51, "film_atoms": 10, "film_atoms_near_the_least": 2, "near_means_within_angstrom": 0.35}, "Nb–Mg": {"least_angstrom": 5.3, "mean_angstrom": 5.75, "film_atoms": 10, "film_atoms_near_the_least": 3, "near_means_within_angstrom": 0.35}}, "in_the_top_angstrom_of_a_cell_of_the_bare_face": "1 F and 1 K", "area_angstrom2": 78.5, "film_principal_strains": [0.028, -0.0057], "angle_as_laid_between_film_shortest_in_plane_bond_and_face_shortest_repeat_degrees": 15.9, "k_mesh": [5, 2, 1], "electron_barrier_with_HSE06_edges_eV": 3.05, "ceramic_HSE06_gap_on_its_mesh_eV": 9.72, "barrier_range_over_the_middle_atoms_eV": 0.82, "barrier_definition": "The bulk's HSE06 conduction edge, lined up on the electrostatic potential at the slab's middle atoms, less the slab's r²SCAN+rVV10 Fermi level. The range is the span of those atoms' line-ups. That span is between single sites of a thin, relaxed slab, and isn't the mean's error. In 173 test designs the innermost atoms alone moved the mean by at most about 0.25 eV.", "bulk_HSE06_and_r2SCAN_edges_seconds_on_16_CPUs": 21, "crystals": ["KMgF₃ is indexed in Pm-3m, with a = 3.962 Å, as DFT relaxed it. It started from the Crystallography Open Database's entry 9006966, which PET-MAD relaxed first."], "structure_relaxed_by_PET_MAD": {"cell_angstrom": [[3.962, 3.962, 0.0], [-11.886, 7.924, 0.0], [0.0, 0.0, 31.535]], "elements": ["K", "K", "K", "K", "K", "F", "F", "F", "F", "F", "Mg", "Mg", "Mg", "Mg", "Mg", "F", "F", "F", "F", "F", "F", "F", "F", "F", "F", "K", "K", "K", "K", "K", "F", "F", "F", "F", "F", "Mg", "Mg", "Mg", "Mg", "Mg", "F", "F", "F", "F", "F", "F", "F", "F", "F", "F", "K", "K", "K", "K", "K", "F", "F", "F", "F", "F", "Mg", "Mg", "Mg", "Mg", "Mg", "F", "F", "F", "F", "F", "F", "F", "F", "F", "F", "Nb", "Nb", "Nb", "Nb", "Nb", "Nb", "Nb", "Nb", "Nb", "Nb", "Nb", "Nb", "Nb", "Nb", "Nb", "Nb", "Nb", "Nb", "Nb", "Nb", "Nb", "Nb", "Nb", "Nb", "Nb", "Nb", "Nb", "Nb", "Nb", "Nb", "Nb", "Nb", "Nb", "Nb", "Nb", "Nb", "Nb", "Nb", "Nb", "Nb"], "positions_angstrom": [[-7.85, 7.872, 15.568], [-3.985, 3.974, 15.614], [-4.064, 8.006, 15.559], [-11.82, 7.909, 15.596], [-0.01, 3.952, 15.664], [-5.943, 5.93, 15.488], [-2.005, 1.986, 15.544], [-2.068, 5.572, 16.612], [-5.934, 9.93, 15.477], [2.383, 2.142, 16.611], [-5.936, 5.929, 13.556], [-1.981, 1.978, 13.617], [-1.983, 5.928, 13.387], [-5.943, 9.918, 13.544], [1.994, 1.996, 13.387], [-7.92, 5.938, 13.485], [-0.048, 5.921, 13.636], [-3.908, 5.914, 13.621], [-7.966, 9.932, 13.599], [0.059, 1.996, 13.673], [-5.94, 7.923, 13.5], [-1.975, 3.993, 13.617], [-1.975, 7.851, 13.639], [-9.902, 7.993, 13.612], [1.986, 3.923, 13.646], [-7.891, 7.894, 11.494], [-3.963, 3.96, 11.471], [-3.99, 7.949, 11.491], [0.007, -0.002, 11.465], [0.0, 3.961, 11.479], [-5.9, 5.896, 11.561], [-1.973, 1.972, 11.603], [-1.972, 5.934, 11.496], [-5.98, 9.947, 11.554], [1.962, 1.998, 11.498], [-5.943, 5.943, 9.528], [-1.981, 1.981, 9.528], [-1.981, 5.943, 9.528], [-5.943, 9.905, 9.528], [1.981, 1.981, 9.528], [-7.924, 5.943, 9.528], [0.0, 5.943, 9.528], [-3.962, 5.943, 9.528], [-7.924, 9.905, 9.528], [0.0, 1.981, 9.528], [-5.943, 7.924, 9.528], [-1.981, 3.962, 9.528], [-5.943, 3.962, 9.528], [-9.905, 7.924, 9.528], [1.981, 3.962, 9.528], [-7.924, 7.924, 7.5], [-3.962, 3.962, 7.5], [-3.962, 7.924, 7.5], [0.0, 0.0, 7.5], [0.0, 3.962, 7.5], [-5.943, 5.943, 7.549], [-1.981, 1.981, 7.549], [-1.981, 5.943, 7.549], [-5.943, 9.905, 7.549], [-9.905, 9.905, 7.549], [-5.943, 5.943, 5.614], [-1.981, 1.981, 5.614], [-1.981, 5.943, 5.614], [-5.943, 9.905, 5.614], [-9.905, 9.905, 5.614], [-7.924, 5.943, 5.5], [0.0, 5.943, 5.5], [-3.962, 5.943, 5.5], [-7.924, 9.905, 5.5], [0.0, 1.981, 5.5], [-5.943, 7.924, 5.5], [-1.981, 3.962, 5.5], [-5.943, 3.962, 5.5], [-9.905, 7.924, 5.5], [1.981, 3.962, 5.5], [-3.742, 9.809, 19.188], [-0.52, 10.975, 19.179], [-6.174, 11.377, 19.126], [-3.01, 12.585, 19.175], [-8.506, 12.895, 19.169], [-5.416, 14.088, 18.685], [-10.858, 14.624, 19.122], [-7.713, 15.745, 19.224], [-13.194, 16.127, 19.156], [-10.042, 17.395, 18.691], [-2.142, 10.394, 21.358], [-2.907, 7.603, 21.333], [-4.559, 12.0, 21.327], [-5.321, 9.215, 21.357], [-6.92, 13.55, 21.334], [-7.717, 10.786, 21.328], [-9.292, 15.17, 21.327], [-10.064, 12.359, 21.332], [-11.632, 16.737, 21.334], [-12.427, 13.977, 21.331], [-3.728, 9.805, 23.705], [-0.558, 10.994, 23.705], [-6.105, 11.39, 23.705], [-2.935, 12.579, 23.705], [-8.482, 12.975, 23.705], [-5.313, 14.163, 23.705], [-10.86, 14.56, 23.705], [-7.69, 15.748, 23.705], [-13.237, 16.144, 23.705], [-10.067, 17.333, 23.705], [-2.143, 10.4, 26.035], [-2.935, 7.626, 26.035], [-4.52, 11.984, 26.035], [-5.313, 9.211, 26.035], [-6.898, 13.569, 26.035], [-7.69, 10.796, 26.035], [-9.275, 15.154, 26.035], [-10.067, 12.38, 26.035], [-11.652, 16.739, 26.035], [-12.444, 13.965, 26.035]]}, "structure_relaxed_by_DFT": {"cell_angstrom": [[3.962, 3.962, 0.0], [-11.886, 7.924, 0.0], [0.0, 0.0, 31.535]], "elements": ["K", "K", "K", "K", "K", "F", "F", "F", "F", "F", "Mg", "Mg", "Mg", "Mg", "Mg", "F", "F", "F", "F", "F", "F", "F", "F", "F", "F", "K", "K", "K", "K", "K", "F", "F", "F", "F", "F", "Mg", "Mg", "Mg", "Mg", "Mg", "F", "F", "F", "F", "F", "F", "F", "F", "F", "F", "K", "K", "K", "K", "K", "F", "F", "F", "F", "F", "Mg", "Mg", "Mg", "Mg", "Mg", "F", "F", "F", "F", "F", "F", "F", "F", "F", "F", "Nb", "Nb", "Nb", "Nb", "Nb", "Nb", "Nb", "Nb", "Nb", "Nb", "Nb", "Nb", "Nb", "Nb", "Nb", "Nb", "Nb", "Nb", "Nb", "Nb", "Nb", "Nb", "Nb", "Nb", "Nb", "Nb", "Nb", "Nb", "Nb", "Nb", "Nb", "Nb", "Nb", "Nb", "Nb", "Nb", "Nb", "Nb", "Nb", "Nb"], "positions_angstrom": [[-7.827, 7.871, 15.609], [-4.002, 3.964, 15.651], [-4.059, 8.008, 15.604], [-11.798, 7.92, 15.649], [0.012, 3.96, 15.715], [-5.957, 5.937, 15.446], [-1.977, 1.985, 15.528], [-2.066, 5.595, 16.566], [-5.922, 9.923, 15.441], [2.378, 2.121, 16.576], [-5.935, 5.931, 13.54], [-1.972, 1.98, 13.621], [-1.98, 5.925, 13.408], [-5.936, 9.919, 13.533], [2.002, 1.997, 13.403], [-7.917, 5.942, 13.424], [-0.04, 5.925, 13.606], [-3.909, 5.916, 13.574], [-7.956, 9.935, 13.552], [0.062, 1.995, 13.618], [-5.935, 7.925, 13.439], [-1.973, 3.989, 13.579], [-1.969, 7.856, 13.583], [-9.897, 7.992, 13.572], [1.993, 3.93, 13.595], [-7.893, 7.903, 11.523], [-3.96, 3.955, 11.515], [-3.982, 7.944, 11.524], [0.008, 0.007, 11.512], [0.004, 3.962, 11.527], [-5.893, 5.894, 11.53], [-1.974, 1.977, 11.581], [-1.965, 5.928, 11.493], [-5.981, 9.954, 11.526], [1.968, 2.0, 11.49], [-5.943, 5.943, 9.528], [-1.981, 1.981, 9.528], [-1.981, 5.943, 9.528], [-5.943, 9.905, 9.528], [1.981, 1.981, 9.528], [-7.924, 5.943, 9.528], [0.0, 5.943, 9.528], [-3.962, 5.943, 9.528], [-7.924, 9.905, 9.528], [0.0, 1.981, 9.528], [-5.943, 7.924, 9.528], [-1.981, 3.962, 9.528], [-5.943, 3.962, 9.528], [-9.905, 7.924, 9.528], [1.981, 3.962, 9.528], [-7.924, 7.924, 7.5], [-3.962, 3.962, 7.5], [-3.962, 7.924, 7.5], [0.0, 0.0, 7.5], [0.0, 3.962, 7.5], [-5.943, 5.943, 7.549], [-1.981, 1.981, 7.549], [-1.981, 5.943, 7.549], [-5.943, 9.905, 7.549], [-9.905, 9.905, 7.549], [-5.943, 5.943, 5.614], [-1.981, 1.981, 5.614], [-1.981, 5.943, 5.614], [-5.943, 9.905, 5.614], [-9.905, 9.905, 5.614], [-7.924, 5.943, 5.5], [0.0, 5.943, 5.5], [-3.962, 5.943, 5.5], [-7.924, 9.905, 5.5], [0.0, 1.981, 5.5], [-5.943, 7.924, 5.5], [-1.981, 3.962, 5.5], [-5.943, 3.962, 5.5], [-9.905, 7.924, 5.5], [1.981, 3.962, 5.5], [-3.738, 9.811, 19.122], [-0.555, 11.006, 19.145], [-6.168, 11.344, 19.119], [-2.974, 12.572, 19.14], [-8.493, 12.909, 19.149], [-5.414, 14.067, 18.691], [-10.889, 14.612, 19.104], [-7.719, 15.757, 19.186], [-13.194, 16.167, 19.145], [-10.055, 17.413, 18.686], [-2.164, 10.397, 21.303], [-2.919, 7.613, 21.284], [-4.574, 11.993, 21.28], [-5.318, 9.214, 21.304], [-6.934, 13.568, 21.274], [-7.745, 10.769, 21.272], [-9.309, 15.154, 21.277], [-10.078, 12.375, 21.283], [-11.63, 16.76, 21.28], [-12.443, 13.962, 21.27], [-3.742, 9.804, 23.602], [-0.572, 10.992, 23.602], [-6.119, 11.389, 23.602], [-2.95, 12.577, 23.602], [-8.497, 12.974, 23.602], [-5.327, 14.162, 23.602], [-10.874, 14.558, 23.602], [-7.704, 15.747, 23.602], [-13.251, 16.143, 23.602], [-10.082, 17.332, 23.602], [-2.157, 10.398, 25.932], [-2.95, 7.625, 25.932], [-4.535, 11.983, 25.932], [-5.327, 9.21, 25.932], [-6.912, 13.568, 25.932], [-7.704, 10.794, 25.932], [-9.289, 15.153, 25.932], [-10.082, 12.379, 25.932], [-11.666, 16.738, 25.932], [-12.459, 13.964, 25.932]]}, "notes_on_the_results": {"warnings": ["This interface has reacted: the film has pulled 2 F out of place, breaking each one's shortest bond to the ceramic. So these works are not those of an intact interface.", "The ceramic's top, from which the height is taken, is at its highest F, and 1.10 Å above the bare face's. Of the atoms in its outer 1 Å, 2 of 5 F have risen by 1.09 to 1.10 Å and 5 of 5 K have risen by 0.20 to 0.31 Å. The rest have kept their heights within 0.1 Å."]}, "run_times": ["search of a film's placings with PET-MAD (115 atoms): 115 s on 16 vCPUs (AMD EPYC).", "r²SCAN+rVV10 relaxation of a slab, 5 runs (40 to 115 atoms): 38 to 961 s each on 16 vCPUs (AMD EPYC, Intel Xeon).", "r²SCAN+rVV10 levels of a slab (115 atoms): 70 s on 16 vCPUs (AMD EPYC)."]}